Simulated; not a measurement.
{"formula": "EuAuCd", "space_group": "Pnma", "property": "altermagnetism and spin splitting", "method": {"name": "r²SCAN", "program": "dft", "known_error": "Its classing of a given order agreed with a second analysis for all 137 antiferromagnets in our tests, so it is as sure as the calculated order and structure."}, "notes": ["These values belong to the calculated collinear order, which may well not be the real one, and another order would have others.", "The values leave out spin–orbit coupling.", "The remaining notes are on the crystal's structure and ground state.", "r²SCAN puts Eu's filled 4f levels too high, which narrows the gap of a compound of divalent Eu or closes it, and its volume can be 5% too small.", "r²SCAN can choose the wrong magnetic order in a metal."], "caution": "The crystal's structure or ground state is in some doubt; see the notes after the results.", "values": {"is_altermagnet": false, "largest_spin_moment_within_a_sphere_μB": 6.84, "best_other_order_less_best_altermagnet_meV_per_magnetic_atom": -8.0}, "structure": {"cell": {"a": 7.513, "b": 4.481, "c": 8.839}, "sites": [["Eu", "4c", 0.0408, 0.25, 0.1832], ["Au", "4c", 0.2554, 0.25, 0.8741], ["Cd", "4c", 0.1425, 0.25, 0.5604]], "relaxed_in": "r²SCAN", "starting_structure": "a measured one from the Crystallography Open Database"}, "ground_state": {"method": "r²SCAN", "program": "dft", "energy_above_hull_meV_per_atom": 0, "magnetic_order": "antiferromagnetic"}, "notes_on_the_results": {"notes": ["In the calculated order, spins are opposed in all of the Eu–Eu pairs at 3.94 Å and in half at 3.99 Å. The real crystal's pattern can be another.", "It isn't an altermagnet, since a translation takes one spin's atoms to the other's, which makes the two spins' bands the same at every k-point. Of the orders that were searched, the best altermagnet lies 8 meV per Eu higher. That compares the best order of each sort on the structure and k-points of the search's rougher runs, and so leaves out what each gains by relaxing.", "The remaining notes are on the crystal's structure and ground state.", "Spin–orbit coupling takes the ground state's density of states at the Fermi level from 0.70 to 0.87 per eV per atom. So large a change may come from a sharp peak, and is then unreliable."]}}